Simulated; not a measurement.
{"formula": "MoSeS", "space_group": "R3m", "property": "surface energy and band edges", "of": {"face": "(0 0 0 1)", "terminations": ["S, with Mo at 1.52 Å beneath it as cut", "Se, with Mo at 1.69 Å beneath it as cut"]}, "method": {"name": "r²SCAN+rVV10 on a slab", "program": "dft"}, "notes": ["The cut breaks no bond between nearest neighbours.", "The slab's two sides differ, so its energy and stress are their means, and any pair of numbers is in the order of the terminations.", "The slab is bare and stoichiometric. A learned potential (PET-OMat) chose its cut."], "caution": "Some of these results are doubtful; see the notes after them.", "structure": {"cell": {"a": 3.24, "c": 19.014}, "sites": [["Mo", "3a", 0, 0, 0], ["Se", "3a", 0, 0, 0.4223], ["S", "3a", 0, 0, 0.2534]], "relaxed_in": "r²SCAN+rVV10", "starting_structure": "a calculated one from the Open Quantum Materials Database", "slab": {"atoms": 9, "thickness_A": 19.0, "surface_cell": {"a": 3.24, "b": 3.24, "gamma": 120.0}}}, "values": {"mean_surface_energy_J_per_m2": null, "ionisation_energy_eV": null, "electron_affinity_eV": null}, "ground_state": {"method": "r²SCAN+rVV10", "program": "dft", "energy_above_hull_meV_per_atom": 7, "magnetic_order": "none"}, "notes_on_the_results": {"notes": ["As cut, the slab seems to have an electric field inside, from a polar cut or from charge that passes between its sides, and it wasn't relaxed. Another termination of this face needn't have one. Such a field tilts a slab's levels, and makes its energy depend on its thickness. So its figures are unreliable, and none is given as a value.", "The remaining notes are on the crystal's structure and ground state.", "At its size, the gap in r²SCAN+rVV10 is typically 20 to 40% too narrow, by our tests, and can be under half the real one."], "on_the_method": {"known_error": "None applies, since it gives no value."}}, "run_times": {"this_property": ["The learned potential PET-OMat, first guess at the structure, which DFT may not use (3 atoms): 8 s on 4 vCPUs (Intel Xeon).", "The learned potential PET-OMat, screening and relaxations of candidate slabs (at most 128 atoms, 12 faces): 98 s on 16 vCPUs (AMD EPYC).", "r²SCAN+rVV10 single point, 2 runs: 7 s (3 atoms, 486 k-points) and 10 s (9 atoms, 81 k-points, cell with vacuum) on 4 vCPUs (AMD EPYC).", "r²SCAN+rVV10 single point with band energies (3 atoms, 432 k-points, bands at 1 k-point): 5 s on 4 vCPUs (AMD EPYC).", "HSE06 single point with band energies (3 atoms, 432 k-points, bands at 4 k-points): 18 s on 16 vCPUs (AMD EPYC).", "HSE06 single point (3 atoms, 432 k-points): 20 s on 16 vCPUs (AMD EPYC).", "Together these used 38 vCPU-minutes."]}}